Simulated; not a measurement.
{"formula": "CrRhPt4", "space_group": "Fddd", "property": "plasma frequency and Fermi velocity", "method": {"name": "r²SCAN", "program": "The DFT code and BoltzTraP2 26.3.1", "known_error": "In our tests on 28 metals, its plasma frequencies missed the measured ones by 13% in the median and were mostly too high, most of all in the magnets Fe and FeSn, at 1.7 and 2.6 times the measured."}, "notes": ["The sums over the Fermi surface are at 300 K, without spin–orbit coupling. The plasma frequency is Drude's, unscreened. All electrons are taken to have one mean free path λ, which isn't calculated. Correlations that make electrons heavier are left out.", "These are the figures of the magnetic order that is given, and can change much with that order.", "The remaining notes are on the crystal's structure and ground state.", "r²SCAN puts the magnetic metals Cr, Fe and Co too low in energy beside many of their compounds, so one that has been made can seem unstable, most of all where that element is among its competing phases.", "r²SCAN can give a metal moments that are too large, or that the real one lacks, and can choose the wrong order."], "caution": "Some of these results are doubtful; see the notes after them.", "structure": {"origin_choice": 2, "cell": {"a": 5.477, "b": 7.756, "c": 16.647}, "sites": [["Cr", "8a", 0.125, 0.125, 0.125], ["Rh", "8b", 0.125, 0.125, 0.625], ["Pt", "16g", 0.125, 0.125, 0.2943], ["Pt", "16g", 0.125, 0.125, 0.4582]], "relaxed_in": "r²SCAN", "starting_structure": "a calculated one from the Alexandria database"}, "values": {"plasma_frequency_eV": 3.31, "rms_fermi_velocity_1e5_m_per_s": 2.07, "resistivity_times_mean_free_path_1e-16_ohm_m2": 10.5, "lowest_plasma_frequency_eV": 2.8, "highest_plasma_frequency_eV": 3.93, "resistivity_times_mean_free_path_along_best_axis_1e-16_ohm_m2": 8.14, "resistivity_times_mean_free_path_along_worst_axis_1e-16_ohm_m2": 12.7}, "ground_state": {"method": "r²SCAN", "program": "dft", "energy_above_hull_meV_per_atom": 25, "magnetic_order": "antiferromagnetic"}, "notes_on_the_results": {"notes": ["The plasma frequency is 3.93 eV along a, 3.09 along c and 2.80 along b, with a root mean square of 3.31. On their own k-mesh, these sums have 1.44 states per eV and atom at the Fermi level.", "The resistivity times λ is 8.14 × 10⁻¹⁶ Ω m² along a, 11.8 along c and 12.7 along b, with a harmonic mean of 10.5.", "These figures aren't quite converged: between the two densest k-meshes that were used, the lowest, the middle and the highest plasma frequency differ by 0.08, 0.11 and 0.14 eV, and their root mean square by 3%.", "A check of the slopes at some points suggests that the interpolation makes the plasma frequency about 4% too low.", "The remaining notes are on the crystal's structure and ground state.", "In its magnetic order, a distortion shifts atoms by up to 0.01 Å, which is averaged out in the structure that is given."]}, "run_times": {"this_property": ["r²SCAN single point with band energies, 76 runs (24 atoms, 270 k-points, spin-polarised): from 71 s to 5.9 min (both of those: bands at 235 k-points) on 16 vCPUs, summing to 3.5 h.", "BoltzTraP2, band interpolation and Boltzmann transport, 4 runs (24 atoms, 44 bands): from 5 s (442 irreducible k-points) to 22 s (1,222 irreducible k-points) on 4 vCPUs (AMD EPYC), summing to 49 s.", "BoltzTraP2, band interpolation and Boltzmann transport, 2 runs (24 atoms, 44 bands): 37 s (3,384 irreducible k-points) and 5.4 min (9,626 irreducible k-points) on 32 vCPUs.", "Together these used 60 vCPU-hours."]}}